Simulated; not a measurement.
{"formula": "V2FePt", "space_group": "P4/mmm", "property": "optical response and colour of a metal", "method": {"name": "r²SCAN", "program": "dft", "known_error": "In our tests on 21 metals, its reflectance near 633 nm missed the measured one by 4 percentage points in the median, but by 19 to 28 in copper, TiN and AuAl₂, and in an earlier test by 38 in VN."}, "notes": ["The spectrum is that of independent particles, without local fields or spin–orbit coupling. The free electrons' damping isn't calculated, but taken as 0.1 eV. The transitions between bands are smeared by 0.1 eV, and their lifetimes, which would smooth peaks and dips, are left out.", "A reflectance is a flat surface's at normal incidence, and the colour is that of its mirror reflection in daylight. They and ε are means over polarisations. The film is free-standing and has that mean ε, and the sunlight is AM1.5G. The sphere is far smaller than the wavelength, and a value for a range is a mean over photon energy.", "These are the figures of the magnetic order that is given, and can change much with that order. The plasma energy and colour can be far off if the moments are false.", "The lowest plasmon is taken as the first energy at which ε₁ rises through zero with an ε₂ under 2, or under 5 if that zero is sharp. The strongest peak of energy loss can lie far higher. Over 8 eV ε₁ often grazes zero, so the plasmon can be many eV wide, and another zero could have counted. Its energy hasn't been tested against measurement.", "The remaining notes are on the crystal's structure and ground state.", "r²SCAN puts the magnetic metals Cr, Fe and Co too low in energy beside many of their compounds, so one that has been made can seem unstable, most of all where that element is among its competing phases.", "r²SCAN can give a metal moments that are too large, or that the real one lacks, and can choose the wrong order."], "structure": {"cell": {"a": 2.722, "c": 7.013}, "sites": [["V", "2g", 0, 0, 0.2235], ["Fe", "1c", 0.5, 0.5, 0], ["Pt", "1d", 0.5, 0.5, 0.5]], "relaxed_in": "r²SCAN", "starting_structure": "a calculated one from the Alexandria database"}, "values": {"unscreened_plasma_energy_of_free_electrons_eV": 4.5, "least_unscreened_plasma_energy_over_polarisations_eV": 2.55, "polarisation_of_plasmon_and_onset": "across c", "lowest_plasmon_eV": 11.63, "interband_onset_eV": null, "reflectance_percent": {"450 nm": 63, "550 nm": 61, "633 nm": 62, "650 nm": 62}, "permittivity_at_633_nm": {"ε1": 0.2, "ε2": 35}, "interband_ε2": {"0.5 eV": 97, "0.75 eV": 64, "1 eV": 42, "1.25 eV": 39, "1.5 eV": 39, "2 eV": 33, "3 eV": 24, "5 eV": 9.7}, "colour_CIELAB": {"L*": 83, "a*": 0, "b*": -1, "C*": 1}, "sunlight_absorbed_by_an_opaque_piece_percent": 36, "daylight_through_a_10_nm_film_percent": 12, "width_of_hyperbolic_range_eV": 0.0, "absorption_of_a_small_sphere_in_water_um2_per_um3": {"400 to 700 nm": 8.7, "700 to 1350 nm": 3.5}, "mean_interband_ε2_from_800_to_2500_nm": 53}, "ground_state": {"method": "r²SCAN", "program": "dft", "energy_above_hull_meV_per_atom": 185, "magnetic_order": "antiferromagnetic"}, "notes_on_the_results": {"notes": ["The free electrons' plasma energy is 4.50 eV (5.2 across c and 2.5 along c). The plasmon is given for light polarised across c, where the crystal conducts best. That polarisation's ε₁ first rises through zero at 1.10 eV, but with an ε₂ of 41 that is too damped to count as a plasmon. The lowest zero that is sharp, or has little loss, is the plasmon at 11.63 eV.", "For light polarised across c, the ε₂ of the transitions between bands is already over 1 at 0.3 eV, the lowest energy that is looked at, so no onset is given. A clear window, in which it stays under 1 just above the plasmon, is looked for only where the plasmon lies under 5 eV.", "At 633 nm, by axis, ε is −0.63 + 35i across c and 1.9 + 35i along c.", "The absorption of a small sphere of it in water has no strong, clear peak between 0.5 and 5 eV, but rises to 50 μm² per μm³ by 5 eV. The sphere's plasmon needs ε₁ near −3.5 and a small ε₂.", "From 0.3 eV, the lowest energy that is looked at, to 0.63 eV, ε₁ is negative for one polarisation and positive for another, and that is the widest of several such stretches. But to count as hyperbolic it has to be larger in size than ε₂ in both, and no such range is 0.05 eV wide. Within that stretch it comes nearest at 0.36 eV, where ε is −138 + 143i across c and 86 + 97i along c."]}, "run_times": {"this_property": ["r²SCAN single point with independent-particle optics (8 atoms, 2,304 k-points, 1,152-point k-mesh for the optics, 136 bands, k·p interpolation between the k-points, spin-polarised): 60 s on 16 vCPUs (AMD EPYC)."]}}